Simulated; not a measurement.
{"formula": "Sc2MoRh9", "space_group": "P4/mmm", "property": "optical response and colour of a metal", "method": {"name": "r²SCAN", "program": "dft", "known_error": "In our tests on 21 metals, its reflectance near 633 nm missed the measured one by 4 percentage points in the median, but by 19 to 28 in copper, TiN and AuAl₂, and in an earlier test by 38 in VN."}, "notes": ["The spectrum is that of independent particles, without local fields or spin–orbit coupling. The free electrons' damping isn't calculated, but taken as 0.1 eV. The transitions between bands are smeared by 0.1 eV, and their lifetimes, which would smooth peaks and dips, are left out.", "A reflectance is a flat surface's at normal incidence, and the colour is that of its mirror reflection in daylight. They and ε are means over polarisations. The film is free-standing and has that mean ε, and the sunlight is AM1.5G. The sphere is far smaller than the wavelength, and a value for a range is a mean over photon energy. The dip is the lowest clear local minimum from 390 to 750 nm, and its place is only rough.", "The lowest plasmon is taken as the first energy at which ε₁ rises through zero with an ε₂ under 2, or under 5 if that zero is sharp. The strongest peak of energy loss can lie far higher. Over 8 eV ε₁ often grazes zero, so the plasmon can be many eV wide, and another zero could have counted. Its energy hasn't been tested against measurement."], "structure": {"cell": {"a": 3.866, "c": 11.674}, "sites": [["Sc", "2g", 0, 0, 0.3334], ["Mo", "1a", 0, 0, 0], ["Rh", "1c", 0.5, 0.5, 0], ["Rh", "2e", 0, 0.5, 0.5], ["Rh", "2h", 0.5, 0.5, 0.3301], ["Rh", "4i", 0, 0.5, 0.1578]], "relaxed_in": "r²SCAN", "starting_structure": "a calculated one from the Alexandria database"}, "values": {"unscreened_plasma_energy_of_free_electrons_eV": 4.94, "least_unscreened_plasma_energy_over_polarisations_eV": 4.51, "polarisation_of_plasmon_and_onset": "across c", "lowest_plasmon_eV": 9.69, "interband_onset_eV": null, "reflectance_percent": {"450 nm": 59, "550 nm": 68, "633 nm": 70, "650 nm": 70}, "permittivity_at_633_nm": {"ε1": -14, "ε2": 38}, "dip_in_reflectance": {"wavelength_nm": 470, "reflectance_percent": 59}, "interband_ε2": {"0.5 eV": 75, "0.75 eV": 63, "1 eV": 65, "1.25 eV": 61, "1.5 eV": 50, "2 eV": 36, "3 eV": 26, "5 eV": 8.2}, "plasmonic_quality_−ε1/ε2_at_633_nm": 0.37, "colour_CIELAB": {"L*": 86, "a*": 0, "b*": 7, "C*": 7}, "sunlight_absorbed_by_an_opaque_piece_percent": 31, "daylight_through_a_10_nm_film_percent": 13, "width_of_hyperbolic_range_eV": 0.0, "absorption_of_a_small_sphere_in_water_um2_per_um3": {"400 to 700 nm": 9.5, "700 to 1350 nm": 2.6}, "mean_interband_ε2_from_800_to_2500_nm": 61}, "ground_state": {"method": "r²SCAN", "program": "dft", "energy_above_hull_meV_per_atom": 15, "magnetic_order": "none"}, "notes_on_the_results": {"notes": ["The free electrons' plasma energy is 4.94 eV (5.1 across c and 4.5 along c). The plasmon is given for light polarised across c, where the crystal conducts best. That polarisation's ε₁ first rises through zero at 0.79 eV, but with an ε₂ of 71 that is too damped to count as a plasmon. The lowest zero that is sharp, or has little loss, is the plasmon at 9.69 eV.", "For light polarised across c, the ε₂ of the transitions between bands is already over 1 at 0.3 eV, the lowest energy that is looked at, so no onset is given. A clear window, in which it stays under 1 just above the plasmon, is looked for only where the plasmon lies under 5 eV.", "At 633 nm, depending on the polarisation, it reflects 72% across c and 67% along c, a contrast of 4 points by the unrounded values.", "The absorption of a small sphere of it in water has no strong, clear peak between 0.5 and 5 eV, but rises to 48 μm² per μm³ by 5 eV. The sphere's plasmon needs ε₁ near −3.5 and a small ε₂.", "From 1.03 eV to 1.19 eV, ε₁ is negative for one polarisation and positive for another, and that is the widest of several such stretches. But to count as hyperbolic it has to be larger in size than ε₂ in both, and no such range is 0.05 eV wide. Within that stretch it comes nearest at 1.12 eV, where ε is 1.8 + 66i across c and −11 + 59i along c."]}, "run_times": {"this_property": ["r²SCAN single point with independent-particle optics (12 atoms, 384 k-points, 192-point k-mesh for the optics, 212 bands, k·p interpolation between the k-points): 2.7 min on 4 vCPUs (AMD EPYC)."]}}